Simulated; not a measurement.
{"formula": "Ca2Mn3O8", "space_group": "C2/m", "property": "infrared spectrum", "method": {"name": "r²SCAN+U (U = 1.7 eV on Mn), from the harmonic vibrations at Γ and the Born charges, with those charges from Berry phases, and with the electronic permittivity in HSE06", "program": "dft", "known_error": "In our tests of r²SCAN on 200 measured infrared and Raman lines of 41 crystals, half of the frequencies were within 1.6% and nine in ten within 7%, soft ones worst, but no intensity was compared with a measurement; none of those tests was on a magnet."}, "notes": ["In our tests HSE06's electronic permittivity was 5% below the measured one in MnO, and 7 to 25% below PBEsol+U's in four oxides.", "By symmetry, the optical modes are 10Ag + 8Bg, seen in Raman spectra alone; and 7Au + 11Bu, seen in infrared spectra alone.", "The lines are at their harmonic, transverse frequencies. Stability away from Γ wasn't calculated. Intensities are areas, averaged over directions and for a mole of the formula as it's written. A relative one has the largest as 100, and is null where symmetry forbids the line. Brackets give the direction of the field that is absorbed. Only the main shares of the kinetic energy are given. A line with no motion named may still stretch bonds.", "The remaining notes are on the crystal's structure and ground state.", "In our tests on oxides, the gap in r²SCAN with a U missed measured ones by 0.5 eV on average, and was about as often too wide as too narrow.", "r²SCAN+U can choose the wrong magnetic order, or give one to a crystal that really has none."], "caution": "The crystal's structure or ground state is in some doubt; see the notes after the results.", "values": {"infrared_active_lines": 18, "strongest_line_cm-1": 407, "its_intensity_km_per_mol": 2193, "total_intensity_km_per_mol": 11818, "highest_polar_longitudinal_frequency_cm-1": 740, "lines": [{"frequency_cm-1": 200, "symmetry": "Au (∥ b)", "relative_intensity": 3, "raman_active": false, "kinetic_energy": "Ca 61%, Mn 27%"}, {"frequency_cm-1": 201, "symmetry": "Bg", "relative_intensity": null, "raman_active": true, "kinetic_energy": "Ca 37%, Mn 37%, O 26%"}, {"frequency_cm-1": 206, "symmetry": "Bu (⊥ b)", "relative_intensity": 2, "raman_active": false, "kinetic_energy": "Ca 43%, Mn 29%, O 28%"}, {"frequency_cm-1": 226, "symmetry": "Ag", "relative_intensity": null, "raman_active": true, "kinetic_energy": "Ca 91%"}, {"frequency_cm-1": 229, "symmetry": "Ag", "relative_intensity": null, "raman_active": true, "kinetic_energy": "Ca 95%"}, {"frequency_cm-1": 236, "symmetry": "Bu (⊥ b)", "relative_intensity": 7, "raman_active": false, "kinetic_energy": "Ca 43%, Mn 34%, O 22%"}, {"frequency_cm-1": 252, "symmetry": "Bg", "relative_intensity": null, "raman_active": true, "kinetic_energy": "Mn 48%, O 32%, Ca 20%"}, {"frequency_cm-1": 276, "symmetry": "Ag", "relative_intensity": null, "raman_active": true, "kinetic_energy": "O 95%"}, {"frequency_cm-1": 276, "symmetry": "Bu (⊥ b)", "relative_intensity": 29, "raman_active": false, "kinetic_energy": "Ca 50%, Mn 30%, O 21%"}, {"frequency_cm-1": 294, "symmetry": "Bg", "relative_intensity": null, "raman_active": true, "kinetic_energy": "O 49%, Mn 34%, Ca 17%"}, {"frequency_cm-1": 301, "symmetry": "Au (∥ b)", "relative_intensity": 30, "raman_active": false, "kinetic_energy": "Mn 72%, O 17%"}, {"frequency_cm-1": 338, "symmetry": "Bg", "relative_intensity": null, "raman_active": true, "kinetic_energy": "Mn 40%, O 38%, Ca 21%"}, {"frequency_cm-1": 342, "symmetry": "Bu (⊥ b)", "relative_intensity": 22, "raman_active": false, "kinetic_energy": "O 53%, Mn 35%"}, {"frequency_cm-1": 355, "symmetry": "Au (∥ b)", "relative_intensity": 5, "raman_active": false, "kinetic_energy": "O 96%"}, {"frequency_cm-1": 393, "symmetry": "Bu (⊥ b)", "relative_intensity": 33, "raman_active": false, "kinetic_energy": "O 69%, Mn 30%"}, {"frequency_cm-1": 405, "symmetry": "Bg", "relative_intensity": null, "raman_active": true, "kinetic_energy": "O 93%", "motion": "stretches Mn–O"}, {"frequency_cm-1": 407, "symmetry": "Au (∥ b)", "relative_intensity": 100, "raman_active": false, "kinetic_energy": "O 74%, Mn 26%", "motion": "stretches Mn–O"}, {"frequency_cm-1": 411, "symmetry": "Ag", "relative_intensity": null, "raman_active": true, "kinetic_energy": "O 59%, Mn 35%"}, {"frequency_cm-1": 428, "symmetry": "Bu (⊥ b)", "relative_intensity": 58, "raman_active": false, "kinetic_energy": "O 82%, Mn 16%", "motion": "stretches Mn–O"}, {"frequency_cm-1": 447, "symmetry": "Ag", "relative_intensity": null, "raman_active": true, "kinetic_energy": "O 58%, Mn 41%"}, {"frequency_cm-1": 450, "symmetry": "Bu (⊥ b)", "relative_intensity": 23, "raman_active": false, "kinetic_energy": "Mn 65%, O 31%"}, {"frequency_cm-1": 464, "symmetry": "Ag", "relative_intensity": null, "raman_active": true, "kinetic_energy": "O 96%", "motion": "stretches Mn–O"}, {"frequency_cm-1": 483, "symmetry": "Bg", "relative_intensity": null, "raman_active": true, "kinetic_energy": "O 84%", "motion": "stretches Mn–O"}, {"frequency_cm-1": 483, "symmetry": "Au (∥ b)", "relative_intensity": 66, "raman_active": false, "kinetic_energy": "O 89%", "motion": "stretches Mn–O"}, {"frequency_cm-1": 497, "symmetry": "Bg", "relative_intensity": null, "raman_active": true, "kinetic_energy": "O 87%", "motion": "stretches Mn–O"}, {"frequency_cm-1": 499, "symmetry": "Bu (⊥ b)", "relative_intensity": 52, "raman_active": false, "kinetic_energy": "O 95%", "motion": "stretches Mn–O"}, {"frequency_cm-1": 564, "symmetry": "Ag", "relative_intensity": null, "raman_active": true, "kinetic_energy": "O 89%", "motion": "stretches Mn–O"}, {"frequency_cm-1": 579, "symmetry": "Au (∥ b)", "relative_intensity": 16, "raman_active": false, "kinetic_energy": "O 84%", "motion": "stretches Mn–O"}, {"frequency_cm-1": 581, "symmetry": "Bu (⊥ b)", "relative_intensity": 37, "raman_active": false, "kinetic_energy": "O 75%, Mn 24%", "motion": "stretches Mn–O"}, {"frequency_cm-1": 588, "symmetry": "Ag", "relative_intensity": null, "raman_active": true, "kinetic_energy": "O 96%", "motion": "stretches Mn–O"}, {"frequency_cm-1": 591, "symmetry": "Bg", "relative_intensity": null, "raman_active": true, "kinetic_energy": "O 92%", "motion": "stretches Mn–O"}, {"frequency_cm-1": 606, "symmetry": "Au (∥ b)", "relative_intensity": 6, "raman_active": false, "kinetic_energy": "O 95%", "motion": "stretches Mn–O"}, {"frequency_cm-1": 627, "symmetry": "Bu (⊥ b)", "relative_intensity": 9, "raman_active": false, "kinetic_energy": "O 77%, Mn 22%", "motion": "stretches Mn–O"}, {"frequency_cm-1": 640, "symmetry": "Bu (⊥ b)", "relative_intensity": 41, "raman_active": false, "kinetic_energy": "O 78%, Mn 21%", "motion": "stretches Mn–O"}, {"frequency_cm-1": 653, "symmetry": "Ag", "relative_intensity": null, "raman_active": true, "kinetic_energy": "O 99%", "motion": "stretches Mn–O"}, {"frequency_cm-1": 690, "symmetry": "Ag", "relative_intensity": null, "raman_active": true, "kinetic_energy": "O 96%", "motion": "stretches Mn–O"}]}, "structure": {"cell": {"a": 11.021, "b": 5.841, "c": 4.947, "beta": 109.66}, "sites": [["Ca", "4i", 0.2759, 0, 0.8347], ["Mn", "2a", 0, 0, 0], ["Mn", "4h", 0, 0.2588, 0.5], ["O", "4i", 0.0964, 0, 0.4024], ["O", "4i", 0.3973, 0, 0.5419], ["O", "8j", 0.1004, 0.2223, 0.8913]], "relaxed_in": "r²SCAN+U (U = 1.7 eV on Mn)", "starting_structure": "a measured one from the Crystallography Open Database"}, "ground_state": {"method": "r²SCAN+U", "program": "dft", "energy_above_hull_meV_per_atom": 0, "magnetic_order": "ferromagnetic", "kind_of_order_is_decided_in_this_method": false}, "notes_on_the_results": {"notes": ["The Born charges, as means over directions and each element's atoms, are 2.66 for Ca, 3.91 for Mn and −2.13 for O.", "The remaining notes are on the crystal's structure and ground state.", "The magnetic order is undecided, since the lowest states are too close to rank with confidence.", "The gap depends on the order: in r²SCAN+U and on the same k-points, another state, with opposed spins and no net moment, has a gap that is 0.08 eV wider."]}, "run_times": {"this_property": ["r²SCAN+U finite-difference Γ-point phonons with their ground state (13 atoms, 120 k-points, spin-polarised): 6.2 min on 16 vCPUs (AMD EPYC).", "r²SCAN+U single point with Berry-phase polarisation, 24 runs (13 atoms, 150 k-points, spin-polarised): 20 to 61 s each on 16 vCPUs (AMD EPYC), summing to 16 min.", "HSE06 single point (13 atoms, 30 k-points, spin-polarised): 78 s on 16 vCPUs (AMD EPYC).", "HSE06 DFPT permittivity and Born charges with their ground state (13 atoms, 30 k-points, spin-polarised): 8.5 min on 16 vCPUs (AMD EPYC).", "Together these used 8.6 vCPU-hours."]}}